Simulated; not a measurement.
{"formula": "MgCd2ZnTe4", "space_group": "I-4", "property": "point defect", "of": {"defect": "Li on Zn's site"}, "method": {"name": "HSE06 supercell at one k-point, with the atoms held where r²SCAN+rVV10 left them after a search in PBEsol, and corrected for its size", "program": "VASP 6.6.1, with our DFT code for the band gap and the permittivities, and pydefect 0.10.1 for the correction", "known_error": "Only two deep acceptors' levels were checked, which were 0.06 and 0.13 eV deeper than measured."}, "notes": ["Charges from +1 to −1 were calculated, in a supercell of 48 atoms whose images lie 11.9 Å apart. There, at one mean-value k-point, away from Γ, VASP relaxed eight defect structures with PBEsol, and then, with r²SCAN+rVV10, the best at each charge that the defect held. A relaxation stops, often at its first step in the second functional, once it is predicted to gain under 4 meV more in the first or 8 meV in the second, and that gain is counted. One that runs out of steps may have up to 50 meV left. The size correction (after Kumagai and Oba) uses a static permittivity of 9.5 to 9.6 by axis.", "Only the nearest neighbours are listed, so longer bonds may be left out.", "A shallow level's depth isn't the hybrid's own, since the model takes its mass and permittivity from the study in r²SCAN.", "The remaining notes are on the crystal's structure and ground state.", "The gap in r²SCAN+rVV10 is typically 20 to 30% too narrow, by our tests.", "With spin–orbit coupling a gap in r²SCAN+rVV10 is usually too narrow, so it needn't be nearer the real one than the gap without."], "caution": "Some of these results are doubtful; see the notes after them.", "structure": {"cell": {"a": 6.387, "c": 12.766}, "sites": [["Mg", "2a", 0, 0, 0], ["Cd", "2b", 0, 0, 0.5], ["Cd", "2c", 0, 0.5, 0.25], ["Zn", "2d", 0, 0.5, 0.75], ["Te", "8g", 0.2345, 0.2593, 0.8711]], "relaxed_in": "r²SCAN+rVV10", "starting_structure": "a calculated one from the Open Quantum Materials Database"}, "values": {"host_band_gap_eV": 2.14, "stable_charges": [0, -1], "transition_levels": [{"charges": "0/-1", "above_valence_band_eV": 0.1, "below_conduction_band_eV": 2.04, "kind": "shallow acceptor"}]}, "ground_state": {"method": "r²SCAN+rVV10", "program": "our DFT code", "energy_above_hull_meV_per_atom": 8, "magnetic_order": "none"}, "notes_on_the_results": {"notes": ["VASP then ran HSE06 on three of the defect's structures and on the perfect cell, with the atoms held. Those are the states that were stable in r²SCAN or might become so, and the hybrid hasn't tested any other charge. The valence-band top is the perfect cell's highest level, moved by r²SCAN's step from its k-point to the true top, and the gap of 2.1 eV is HSE06's by our DFT code. These values leave out spin–orbit coupling, which narrows the ground state's gap by 0.26 eV.", "As the Fermi level rises through the gap, the defect's charge goes from 0 to −1. (0/−1) is shallow: no deeper state of its hole was found, and a hydrogen-like model with a calculated band mass of 0.69 free-electron masses binds it by roughly 0.1 eV. No positive state was found to be stable in the gap (though +1 misses by only 0.05 eV).", "Counting from the valence-band top, the study from r²SCAN+rVV10's energies, in the same gap, has (0/−1) shallow, about 0.1 eV from the valence-band top by a hydrogen-like model.", "At a charge of −1, it has 4 Te at 2.69 Å, where Zn had 4 Te at 2.64 Å.", "In HSE06 some of the charge is in a band at a charge of 0, so that state is left out.", "These further numbers aren't settled. A state at a charge of 0 isn't counted, since some of the charge is in a band. If it is counted, then by HSE06's own states, at +1, 0 and −1, (0/−1) lies 0.21 eV above the valence-band top. The energy of so spread a hole depends on the cell. At its one k-point, the perfect crystal's highest filled level lies 0.10 eV below the valence-band top, and the hole gains up to 0.08 eV by exchange with itself."]}, "run_times": {"this_property": ["Our DFT code, r²SCAN single point, 2 runs (8 atoms): 14 s (128 k-points) and 20 s (32 k-points) on 4 vCPUs.", "Our DFT code, r²SCAN single point with band energies (8 atoms, 32 k-points, bands at 49 k-points): 5 s on 16 vCPUs (AMD EPYC).", "Our DFT code, r²SCAN single point with band energies, 2 runs (8 atoms): 6 s (75 k-points, bands at 4 k-points) and 12 s (32 k-points, bands at 13 k-points) on 4 vCPUs.", "Our DFT code, HSE06 single point with band energies (8 atoms, 32 k-points, bands at 1 k-point): 43 s on 16 vCPUs (Intel Xeon).", "Our DFT code, r²SCAN DFPT Γ-point phonons, permittivity and Born charges with their ground state (8 atoms, 75 k-points, 7×7×7 k-mesh for the density and further k-points of its own for the field's response): 3.4 min on 4 vCPUs (Intel Xeon 6975P-C).", "pydefect, finite-size charge corrections, 9 runs: 2 to 3 s each on 4 vCPUs (Intel Xeon), summing to 19 s.", "Its runs, timed or not, include those on the perfect crystal, and the semilocal search for the defect's structures."]}}